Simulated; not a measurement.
{"formula": "HfTi3C2As2", "space_group": "P3m1", "property": "orbital make-up of the electronic states", "method": {"name": "r²SCAN, with Löwdin's projections of the states", "program": "our DFT code", "known_error": "In our tests on 61 crystals, our DFT code and VASP agreed within 0.05 eV on a centre and 1 point on a share nine times in ten, but another choice of orbitals often changes a share by 10 to 60% of itself, and typically moves a centre by 0.1 eV, or by 0.3 for an early metal's d and 0.7 for a metal's p."}, "notes": ["Our DFT code projects the states on free atoms' orbitals, made orthogonal by Löwdin's method, and our own script averages over energy, so counts and shares are approximate.", "A shell's centre is the mean energy of the middle 80% of its filled states, over all its element's atoms, and its marks are the means around their 10% and 90% points. Its count includes its share of the bonds, so a formally empty shell has one too.", "Energies are from the Fermi level, and states are counted down to −17 eV. A shell may have gaps between its marks, so its centre is a mean and needn't be a level. Weight in a distant band can pull a mark far out, and the centre too.", "Densities of states are of both spins, and are converged to about 5%, except beside narrow peaks and in dips. Those at the Fermi level are averaged over about 0.1 eV, so beside a steep edge they take in its tail.", "The rest of the states lies in shells that aren't named, such as most elements' outer s, or in no orbital, as between the atoms. Most metals' empty p shells aren't projected on, so their neighbours' counts and shares take in part of that weight.", "These states are calculated without spin–orbit coupling, which would split Hf 5d."], "values": {"filled_shells": {"Hf 5d": {"electrons_per_atom": 3.0, "centre_eV": null, "lower_mark_eV": null, "upper_mark_eV": -0.6}, "Ti 3d": {"electrons_per_atom": 2.8, "centre_eV": -2.53, "lower_mark_eV": null, "upper_mark_eV": -0.3}, "C 2p": {"electrons_per_atom": 3.4, "centre_eV": -3.32, "lower_mark_eV": -5.0, "upper_mark_eV": -2.3}, "As 4s": {"electrons_per_atom": 1.6, "centre_eV": -11.2, "lower_mark_eV": -12.6, "upper_mark_eV": -8.3}, "As 4p": {"electrons_per_atom": 3.7, "centre_eV": -3.28, "lower_mark_eV": -5.5, "upper_mark_eV": -0.9}}, "states_at_the_fermi_level_per_eV_per_atom": 0.68, "mean_states_per_eV_per_atom_in_ranges_from_the_fermi_level": {"−1.5 to 0 eV": 0.39, "−0.3 to 0 eV": 0.68, "0 to 0.3 eV": 0.5, "0 to 1.5 eV": 0.37}, "shares_at_the_fermi_level_percent": {"Ti 3d": 60, "As 4p": 18, "Hf 5d": 13, "C 2p": 5, "the rest": 3}, "states_at_the_fermi_level_per_eV_per_atom_of_its_element": {"Hf 5d": 0.68, "Ti 3d": 1.09, "C 2p": 0.14, "As 4s": 0.012, "As 4p": 0.5}}, "structure": {"cell": {"a": 3.278, "c": 11.977}, "sites": [["Hf", "1a", 0, 0, 0], ["Ti", "1a", 0, 0, 0.3129], ["Ti", "1b", "1/3", "2/3", 0.5011], ["Ti", "1b", "1/3", "2/3", 0.8006], ["C", "1c", "2/3", "1/3", 0.4067], ["C", "1c", "2/3", "1/3", 0.8954], ["As", "1a", 0, 0, 0.6507], ["As", "1b", "1/3", "2/3", 0.1641]], "relaxed_in": "r²SCAN", "starting_structure": "a calculated one from the Open Quantum Materials Database"}, "ground_state": {"method": "r²SCAN", "program": "our DFT code", "energy_above_hull_meV_per_atom": 39, "magnetic_order": "none"}, "notes_on_the_results": {"notes": ["Part of Hf 5d lies far down, among the s bands, which pull its lower mark down to −10.1 eV, and can pull its centre too, which comes out at −3.65 eV, so neither is given as a value.", "Part of Ti 3d lies far down, among the s bands, which pull its lower mark down to −7.1 eV, so that isn't given as a value.", "Within 1.5 eV of the Fermi level the density of states, per eV and atom and averaged over about 0.1 eV, is highest (0.75) at −0.05 eV. It stays above half of that from −0.47 to +0.33 eV. Within 1.5 eV of the Fermi level it is lowest (0.18) at +0.65 eV."]}, "run_times": {"this_property": ["Our DFT code, r²SCAN single point with density of states (8 atoms, 432 k-points, 3,174-point k-mesh for the density of states): 21 s on 16 vCPUs (AMD EPYC)."]}}